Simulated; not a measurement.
{"formula": "Hf3CP2", "space_group": "P-3m1", "property": "orbital make-up of the electronic states", "method": {"name": "r²SCAN, with Löwdin's projections of the states", "program": "our DFT code", "known_error": "In our tests on 61 crystals, our DFT code and VASP agreed within 0.05 eV on a centre and 1 point on a share nine times in ten, but another choice of orbitals often changes a share by 10 to 60% of itself, and typically moves a centre by 0.1 eV, or by 0.3 for an early metal's d and 0.7 for a metal's p."}, "notes": ["Our DFT code projects the states on free atoms' orbitals, made orthogonal by Löwdin's method, and our own script averages over energy, so counts and shares are approximate.", "A shell's centre is the mean energy of the middle 80% of its filled states, over all its element's atoms, and its marks are the means around their 10% and 90% points. Its count includes its share of the bonds, so a formally empty shell has one too.", "Energies are from the Fermi level, and states are counted down to −17 eV. A shell may have gaps between its marks, so its centre is a mean and needn't be a level. Weight in a distant band can pull a mark far out, and the centre too.", "Densities of states are of both spins, and are converged to about 5%, except beside narrow peaks and in dips. Those at the Fermi level are averaged over about 0.1 eV, so beside a steep edge they take in its tail.", "The rest of the states lies in shells that aren't named, such as most elements' outer s, or in no orbital, as between the atoms. Most metals' empty p shells aren't projected on, so their neighbours' counts and shares take in part of that weight.", "These states are calculated without spin–orbit coupling, which would split Hf 5d."], "structure": {"cell": {"a": 3.52, "c": 8.938}, "sites": [["Hf", "1a", 0, 0, 0], ["Hf", "2d", "1/3", "2/3", 0.3638], ["C", "1b", 0, 0, 0.5], ["P", "2d", "1/3", "2/3", 0.8235]], "relaxed_in": "r²SCAN", "starting_structure": "a calculated one from the Alexandria database"}, "values": {"filled_shells": {"Hf 5d": {"electrons_per_atom": 3.0, "centre_eV": null, "lower_mark_eV": null, "upper_mark_eV": -1.0}, "C 2p": {"electrons_per_atom": 3.4, "centre_eV": -3.71, "lower_mark_eV": -5.6, "upper_mark_eV": -2.3}, "P 3p": {"electrons_per_atom": 3.8, "centre_eV": -4.38, "lower_mark_eV": -6.4, "upper_mark_eV": -2.2}}, "states_at_the_fermi_level_per_eV_per_atom": 0.3, "mean_states_per_eV_per_atom_in_ranges_from_the_fermi_level": {"−1.5 to 0 eV": 0.21, "−0.3 to 0 eV": 0.28, "0 to 0.3 eV": 0.34, "0 to 1.5 eV": 0.46}, "shares_at_the_fermi_level_percent": {"Hf 5d": 72, "P 3p": 13, "C 2p": 7, "the rest": 8}, "states_at_the_fermi_level_per_eV_per_atom_of_its_element": {"Hf 5d": 0.43, "C 2p": 0.13, "P 3p": 0.12}}, "ground_state": {"method": "r²SCAN", "program": "our DFT code", "energy_above_hull_meV_per_atom": 100, "magnetic_order": "none"}, "notes_on_the_results": {"notes": ["Part of Hf 5d lies far down, among the s bands, which pull its lower mark down to −10.2 eV, and can pull its centre too, which comes out at −4.29 eV, so neither is given as a value.", "Within 1.5 eV of the Fermi level the density of states, per eV and atom and averaged over about 0.1 eV, is highest (0.55) at +0.95 eV. Within 1.5 eV of the Fermi level it is lowest (0.16) at −1.20 eV."]}, "run_times": {"this_property": ["Our DFT code, r²SCAN single point with density of states (6 atoms, 576 k-points, 3,528-point k-mesh for the density of states): 10 s on 16 vCPUs (AMD EPYC)."]}}